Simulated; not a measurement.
{"formula": "Ag2SiP2", "space_group": "I-42d", "property": "Seebeck coefficient against doping and temperature", "of": {"carriers": "holes"}, "method": {"name": "Boltzmann equation at a constant relaxation time, on HSE06's bands with spin–orbit coupling, as our own script fitted them to its levels and r²SCAN's", "program": "The DFT code and BoltzTraP2 26.3.1", "known_error": "In our tests on 16 doped crystals with gaps under 1 eV in r²SCAN, it missed 66 measured coefficients by 20 μV/K in the median, and nine in ten by under 70."}, "notes": ["Each mass is that of one parabolic band with as many holes and the same conductivity or Seebeck coefficient. Those are of the holes alone, and count the undoped crystal's own among them.", "The values without an axis are for grains of all orientations side by side.", "While one sign of carrier conducts, the coefficient depends on how the relaxation time changes with energy, and not on its length. The second set of values has scattering in proportion to the density of states, which in doped crystals missed measurements by more, nearly always falling short, and sometimes had the wrong sign.", "Doping only moves the Fermi level in the static crystal's bands, which is crude at 10²¹ per cm³. Phonon drag and polarons are left out, and whether the crystal can be so doped or so heated isn't calculated."], "caution": "Some of these results are doubtful; see the notes after them.", "structure": {"cell": {"a": 6.562, "c": 8.524}, "sites": [["Ag", "8d", 0.4483, 0.25, 0.125], ["Si", "4a", 0, 0, 0], ["P", "8d", 0.8302, 0.25, 0.125]], "relaxed_in": "r²SCAN", "starting_structure": "a calculated one from the Materials Project"}, "values": {"net_doping_per_cm3": [1e+18, 1e+19, 1e+20, 1e+21], "seebeck_coefficient_microvolt_per_K": {"300 K": [331, 151, 45, null], "600 K": [425, 236, 97, null], "900 K": [275, 305, 158, 105]}, "seebeck_coefficient_with_scattering_by_density_of_states_microvolt_per_K": {"300 K": [280, 106, 15, null], "600 K": [365, 177, 34, null], "900 K": [190, 224, 61, -42]}, "seebeck_coefficient_by_axis_microvolt_per_K": {"a": {"300 K": [335, 155, 49, null], "600 K": [430, 243, 102, null], "900 K": [164, 310, 162, 104]}, "c": {"300 K": [327, 147, 41, null], "600 K": [420, 230, 91, null], "900 K": [430, 301, 153, 106]}}, "conductivity_over_relaxation_time_1e18_per_ohm_m_s": {"300 K": [0.1, 0.96, 7.4, null], "600 K": [0.09, 0.87, 7.1, null], "900 K": [0.11, 0.76, 6.4, 36]}, "conductivity_over_relaxation_time_by_axis_1e18_per_ohm_m_s": {"a": {"300 K": [0.071, 0.69, 5.9, null], "600 K": [0.066, 0.65, 5.7, null], "900 K": [0.098, 0.59, 5.1, 29]}, "c": {"300 K": [0.16, 1.5, 11, null], "600 K": [0.14, 1.3, 10, null], "900 K": [0.14, 1.1, 8.9, 51]}}, "undoped_seebeck_coefficient_microvolt_per_K": {"300 K": -208, "600 K": -142, "900 K": -123}, "undoped_seebeck_coefficient_with_scattering_by_density_of_states_microvolt_per_K": {"300 K": -66, "600 K": -142, "900 K": -167}, "undoped_seebeck_coefficient_by_axis_microvolt_per_K": {"a": {"300 K": -581, "600 K": -336, "900 K": -256}, "c": {"300 K": 816, "600 K": 417, "900 K": 281}}, "undoped_conductivity_over_relaxation_time_1e18_per_ohm_m_s": {"300 K": 6.3e-06, "600 K": 0.0069, "900 K": 0.091}, "undoped_conductivity_over_relaxation_time_by_axis_1e18_per_ohm_m_s": {"a": {"300 K": 7e-06, "600 K": 0.0077, "900 K": 0.1}, "c": {"300 K": 5.1e-06, "600 K": 0.0053, "900 K": 0.068}}, "undoped_carriers_of_each_sign_per_cm3": {"300 K": 26000000000000.0, "600 K": 3.1e+16, "900 K": 4.4e+17}, "fermi_level_below_the_valence_band_top_eV": {"300 K": [-0.03, 0.05, 0.23, null], "600 K": [-0.13, 0.0, 0.21, null], "900 K": [-0.24, -0.06, 0.17, 0.49]}, "conductivity_mass_in_electron_masses": {"300 K": [0.28, 0.29, 0.38, null], "600 K": [0.31, 0.32, 0.4, null], "900 K": [0.36, 0.37, 0.44, 0.77]}, "seebeck_mass_in_electron_masses": {"300 K": [0.28, 0.29, 0.32, null], "600 K": [0.3, 0.3, 0.37, null], "900 K": [0.36, 0.36, 0.47, 1.3]}, "highest_power_factor_over_relaxation_time_1e10_W_per_m_K2_s": {"300 K": 7.2, "600 K": 24, "900 K": 40}, "doping_at_that_power_factor_per_cm3": {"300 K": 7e+20, "600 K": 8e+20, "900 K": 1e+21}, "seebeck_coefficient_at_that_power_factor_microvolt_per_K": {"300 K": 47, "600 K": 81, "900 K": 105}, "with_a_coefficient_of_at_least_100_microvolt_per_K": {"highest_power_factor_over_relaxation_time_1e10_W_per_m_K2_s": {"300 K": 2.2, "600 K": 6.6}, "doping_at_that_power_factor_per_cm3": {"300 K": 1e+19, "600 K": 9e+19}, "seebeck_coefficient_at_that_power_factor_microvolt_per_K": {"300 K": 136, "600 K": 101}}, "gap_of_these_bands_eV": 0.62}, "ground_state": {"method": "r²SCAN", "program": "dft", "energy_above_hull_meV_per_atom": 0, "magnetic_order": "none"}, "notes_on_the_results": {"notes": ["The bands are r²SCAN's, corrected by a fit to HSE06's own levels at 36 k-points. Near the edges the fit misses a point that is left out of it by about 2 meV, on average.", "The bands have a gap of 0.62 eV, against a gap of 0.35 eV in r²SCAN with spin–orbit coupling.", "Within 0.3 eV of their top, the valence bands have maxima at Γ (one valley).", "The sums count the calculated bands' states within 1.2 eV of the band edges, with BoltzTraP2's limit on the Fermi function's argument (fd._FD_XMAX) set to 60. For the second set, our script finds the mean squared velocity at each energy in bins of 0.005 meV, on up to eight randomly shifted k-meshes.", "BoltzTraP2 interpolated the bands from 124 k-points that symmetry leaves distinct, and misses further points near the edges by about 1 meV. As a check, the sums were repeated with those further points in the interpolation, with other random shifts. That changes the given tables of Seebeck coefficients and conductivities by 1% or less, with a coefficient's size taken as at least 86 μV/K and at most 500.", "The undoped crystal's own electrons and holes change the coefficient by 10 μV/K or more up to 10¹⁸ per cm³ at 900 K, and the second set's often at heavier doping and lower temperature too. Those values hang on the gap, and on giving electrons and holes the same relaxation time.", "The undoped values hang on the gap, and the coefficient above all on the assumption that electrons and holes have the same relaxation time. At 300 and 600 K they hold only for a perfect crystal, since a real one's defects can outnumber so few carriers.", "A null Seebeck coefficient at one doping is where the Fermi level would lie over 0.5 eV beyond the gap, which wasn't calculated.", "The highest power factor is sought among the dopings of 10¹⁷ to 10²¹ per cm³ that give the coefficient the carriers' own sign, and leave the Fermi level within 0.5 eV of the gap. At 300, 600 and 900 K it is still rising at one of those limits. At 300 and 600 K its coefficient is under 100 μV/K in size, so the carriers' own conduction of heat would leave a poor thermoelectric.", "The remaining notes are on the crystal's structure and ground state.", "In r²SCAN, a gap as narrow as this crystal's is often half the real one, or less."]}, "run_times": {"this_property": ["r²SCAN+SOC single point with band energies, 6 runs (10 atoms, 5×5×5 k-mesh): from 7 s (bands at 6 k-points) to 18 s (bands at 5 k-points) on 16 vCPUs, summing to 78 s.", "Gaussian-process model of a hybrid's correction to the bands, 3 runs: 1 s each on 4 vCPUs (AMD EPYC), summing to 3 s.", "HSE06+SOC single point with band energies, 2 runs (10 atoms, 3×3×3 k-mesh, light settings): 65 s (bands at 12 k-points) and 1.8 min (bands at 18 k-points) on 16 vCPUs (AMD EPYC).", "BoltzTraP2, band interpolation and Boltzmann transport, 2 runs (10 atoms, 8 bands): 26 s (152 irreducible k-points) and 28 s (124 irreducible k-points) on 4 vCPUs (AMD EPYC).", "BoltzTraP2, band interpolation and search for valleys (10 atoms, 8 bands, 124 irreducible k-points): 6 s on 4 vCPUs (AMD EPYC).", "Together these used 71 vCPU-minutes."]}}